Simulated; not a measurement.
{"series": "TaI2* → TaI* + I* on Al₃Ta(110)", "what_changes": "the layer that covers the face", "about": "These values are gathered from the members' own records, and the series may have further members that aren't given here. A pair of members is compared in the methods that have both. The methods disagree on it if two put it in opposite orders, each by more than any stated margin, and it's otherwise too close to tell if one is within that margin. Signs are counted likewise. A percentage is null where the mean size is within the margin. Agreement between methods doesn't show that they're right.", "quantities": [{"quantity": "the top above the reactants, in eV", "methods_and_checks": ["Plane-wave PAW DFT. rev-vdW-DF2 made the structures and vibrations, from starts that learned potentials proposed, and r²SCAN+rVV10, optB88-vdW and RPBE are single points on those structures. optB88-vdW is close kin to rev-vdW-DF2, so their agreement shows little. RPBE has no dispersion, so it binds large fragments too weakly, to the slab and to each other. A star marks what is adsorbed. Energies are electronic, with no zero-point energy unless they say so. PET-MAD ran with D3 dispersion. A covered cell keeps its whole layer, and no barrier to getting through that is counted. Against 15 barriers of small molecules on Ru, Rh, Ir and NiAl, derived from measurements (three are those of functionals that match molecular beams, one of them RPBE), the mean absolute error was 0.41 eV (46% of the mean size) in rev-vdW-DF2, 0.50 (55%) in r²SCAN+rVV10, 0.35 (39%) in optB88-vdW and 0.16 (18%) in RPBE. On average rev-vdW-DF2 put the 7 from the gas 0.56 eV (77%) too low, the 5 splittings on the surface 0.29 eV (31%) too low and the 3 recombinations 0.28 eV (22%) too high. In rev-vdW-DF2, 29 differences between them of over 0.2 eV (0.87 on average) were 58% off, and 86% had the right sign. So rev-vdW-DF2 missed our pass mark (0.2 eV and 25%, with differences under 50% off and 85% right in sign). RPBE met it. Trends between faces are barely tested. No measured case had a halogen, a precursor or a large ligand, or was on Mo or a silicide. That check is of clean faces. Among spectators only two values were checked, water's binding among O on Ru and CO's barrier to burning among O on Rh (with 0.44 of a layer, against the measured 0.5), and the mean absolute error was 0.18 eV (20% of the mean size) in rev-vdW-DF2, 0.33 (37%) in r²SCAN+rVV10, 0.18 (21%) in optB88-vdW and 0.27 (30%) in RPBE. These are too few for a pass."], "members": [{"member": "none", "rev-vdW-DF2": 0.68, "r²SCAN+rVV10": 0.74, "optB88-vdW": 0.65, "RPBE": 0.61}, {"member": "C*, 13 in the cell, or 9.3 a nm²", "note": "Its own record lists doubts. ", "r²SCAN+rVV10": 0.64, "optB88-vdW": 0.5, "RPBE": 0.29}, {"member": "Al*, 24 in the cell, or 17.2 a nm²", "note": "Its own record lists doubts.", "rev-vdW-DF2": 0.26, "r²SCAN+rVV10": 0.19, "optB88-vdW": 0.37, "RPBE": 0.09}]}]}